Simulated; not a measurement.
{"formula": "FeTa3S6", "space_group": "P6_322", "property": "band gap", "method": {"name": "HSE06, without phonons or spin–orbit coupling", "program": "dft", "known_error": "In our tests HSE06 left no gap in two magnets that are measured to have one of about 1 eV or more."}, "notes": ["The calculation keeps the crystal's symmetry, so it could miss a gap that needs orbitals or charges to order, or atoms to pair.", "The remaining notes are on the crystal's structure and ground state.", "Without a U, r²SCAN can turn an insulating sulfide or selenide with moments into a metal, as r²SCAN did GaV₄S₈ in our tests, though most such metals had no gap in HSE06 either.", "r²SCAN can give a metal moments that are too large, or that the real one lacks, and can choose the wrong order."], "caution": "The crystal's structure or ground state is in some doubt; see the notes after the results.", "structure": {"cell": {"a": 5.769, "c": 12.318}, "sites": [["Fe", "2c", "1/3", "2/3", 0.25], ["Ta", "2a", 0, 0, 0], ["Ta", "4f", "1/3", "2/3", 0.5018], ["S", "12i", 0, 0.3324, 0.3732]], "relaxed_in": "r²SCAN", "starting_structure": "a calculated one from the Materials Project"}, "values": {"band_gap_eV": 0.0}, "measured": ["Measured: band gap 0 eV (metallic, no gap)."], "ground_state": {"method": "r²SCAN", "program": "dft", "energy_above_hull_meV_per_atom": 0, "band_gap_eV": 0.0, "band_gap_with_spin_orbit_eV": 0.0, "magnetic_order": "antiferromagnetic"}, "notes_on_the_results": {"notes": ["The remaining notes are on the crystal's structure and ground state.", "A non-collinear magnetic order, of which none was calculated, is likely to be lower.", "In its magnetic order, a distortion shifts atoms by up to 0.01 Å, which is averaged out in the structure that is given."]}, "run_times": {"this_property": ["HSE06 single point with band energies (40 atoms, 16 k-points, bands at 6 k-points, spin-polarised): 21 min on 32 vCPUs (AMD EPYC).", "PBEsol+U single point, 2 runs (40 atoms, 4 k-points, spin-polarised): 19 to 24 s each on 4 vCPUs (AMD EPYC).", "PBEsol+U search for the lowest filling of the orbitals (40 atoms, 4 k-points, spin-polarised, light settings): 10 min on 4 vCPUs (AMD EPYC).", "HSE06 single point with band energies, with its SCF unconverged, 2 runs (40 atoms, 16 k-points, bands at 6 k-points, spin-polarised): 4.7 to 7.9 min each on 32 vCPUs (AMD EPYC).", "Together these used 19 vCPU-hours."]}}